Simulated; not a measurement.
{"formula": "TaW5Mo2", "space_group": "Pbam", "property": "Bader charges", "method": {"name": "r²SCAN, with Bader's analysis of the density", "program": "our DFT code", "known_error": "In our tests on over 100 crystals, our DFT code's and VASP's mean charges of an element differed by 0.01 e in the median, and by about 0.3 e at most, in perchlorates, where our DFT code's match a calculation with all the electrons."}, "notes": ["Sites are numbered by element in the order of the structure's list, and are given only where an element's atoms differ by 0.05 e or more.", "A Bader charge is not an oxidation state: in a salt it's usually smaller, and in an alloy it also counts how the atoms share the space.", "Our own script averages the atoms' charges, and gives any maximum of the density on a bond between two like atoms of a non-metal or metalloid to those atoms.", "Electrons between the atoms, as in an electride, count as an atom's unless the density has a maximum there.", "The values leave out spin–orbit coupling."], "structure": {"cell": {"a": 6.355, "b": 12.72, "c": 3.177}, "sites": [["Ta", "2a", 0, 0, 0], ["W", "2c", 0, 0.5, 0], ["W", "4g", 0.0018, 0.2504, 0], ["W", "4h", 0.2461, 0.6264, 0.5], ["Mo", "4h", 0.2488, 0.374, 0.5]], "relaxed_in": "r²SCAN", "starting_structure": "a calculated one from the Alexandria database"}, "values": {"mean_charges_e": {"Ta": 0.74, "W": -0.14, "Mo": -0.02}, "charges_of_unlike_sites_e": {"W1": -0.09, "W2": -0.04, "W3": -0.26}, "mean_basin_volumes_Å3": {"Ta": 14.4, "W": 16.6, "Mo": 15.4}}, "ground_state": {"method": "r²SCAN", "program": "our DFT code", "energy_above_hull_meV_per_atom": 6, "magnetic_order": "none"}, "run_times": {"this_property": ["Our DFT code, r²SCAN single point with Bader charges (16 atoms, 360 k-points): 34 s on 16 vCPUs (AMD EPYC)."]}}